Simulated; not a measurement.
{"formula": "RhSn4", "space_group": "I4_1/acd", "property": "Mössbauer parameters", "of": {"nucleus": "119Sn"}, "method": {"name": "r²SCAN", "program": "dft", "known_error": "In our tests its isomer shifts missed 27 measured ones by 0.12 mm/s on average, and its splittings were typically a quarter off, and too large for tin(II)."}, "notes": ["The parameters are for atoms at rest. Velocities are for the γ ray of 23.87 keV. The splitting has the sign of eQVzz, for the excited level's tabulated quadrupole moment Q of −132 mb (Stone, IAEA, INDC(NDS)-0833, 2021).", "The isomer shift is against CaSnO₃ or SnO₂, from the density at the nucleus by a straight line that is fitted to the measured shifts of 27 sites. How well it ranks similar crystals hasn't been tested.", "Spin–orbit coupling is left out, which can move the gradients at and beside Sn. In our tests it moved some heavy elements' by next to nothing, and Bi's in Bi₂Se₃ by over half.", "The remaining notes are on the crystal's structure and ground state.", "A real form can lie above another if it is made at high pressure or temperature. DFT can also misrank two forms, as r²SCAN puts rutile above anatase, and hcp Co above bcc.", "r²SCAN puts grey tin, the reference for Sn, about 0.1 eV per atom too far below white tin, the metal (against the real difference in Mehl et al., arXiv:2010.07168). So a metal's formation energy can be about 0.1 eV too high for each Sn atom, as our fit to measured intermetallics also finds, with a wide scatter. That changes its energy above the hull only where elemental Sn is a competing phase."], "caution": "The crystal's structure or ground state is in some doubt; see the notes after the results.", "structure": {"origin_choice": 2, "cell": {"a": 6.326, "c": 23.205}, "sites": [["Rh", "8b", 0, 0.25, 0.125], ["Sn", "32g", 0.1793, 0.0716, 0.4383]], "relaxed_in": "r²SCAN", "starting_structure": "a calculated one from the Materials Project"}, "values": {"sites": {"Sn": {"isomer_shift_mm_per_s": 2.28, "quadrupole_splitting_mm_per_s": -1.0, "Vzz_1e21_V_per_m2": 11.0, "asymmetry": 0.79, "Vzz_axis": "at 83° to its shortest bond (to Rh)"}}}, "ground_state": {"method": "r²SCAN", "program": "dft", "energy_above_hull_meV_per_atom": 39, "magnetic_order": "none"}, "notes_on_the_results": {"notes": ["By Löwdin's projections, Sn's valence shell holds 1.51 s and 2.45 p electrons, of which the p orbital along the axis of Vzz holds 0.76 electrons, and the two across it 0.85 each on average. These counts move charge from anions to cations, so they compare only between sites with like neighbours, and to about 0.03 electron. In our tests an imbalance of under 0.2 electron followed the gradient poorly. In a few test crystals an s electron was worth about +3.6 mm/s of shift, and a p electron −0.4.", "The remaining notes are on the crystal's structure and ground state.", "Another structure of this formula, one from the Materials Project in space group P3_121, lies 14 meV per atom below the crystal."]}, "run_times": {"this_property": ["r²SCAN single point with electric field gradients, 2 runs (20 atoms): 11 s (243 k-points) and 18 s (392 k-points) on 16 vCPUs (AMD EPYC).", "r²SCAN single point (20 atoms, 243 k-points): 20 s on 16 vCPUs (AMD EPYC).", "Together these used 13 vCPU-minutes."]}}